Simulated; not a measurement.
{"formula": "FeSb2O4", "space_group": "P4_2/mbc", "property": "the optical frequencies, with the atoms that move in each", "method": {"name": "lattice dynamics at Γ, starting from the crystal as relaxed in r²SCAN+U (U = 2.5 eV on Fe)", "program": "our DFT code", "run_in": "r²SCAN+U", "as_run": ["Our DFT code calculated the vibrations at Γ from displacements in r²SCAN+U, for the relaxed crystal, in its magnetic order."], "in_general": "The harmonic frequencies at the zone centre of the primitive cell are calculated in the ground state's own method and magnetic order, for a metal or an insulator. They leave out the longitudinal shift, anharmonicity and the rest of the zone, so they can't show that a crystal is stable. Against 15 or more crystals' measurements, r²SCAN's and HSE06's highest frequency was typically 2 or 3% off, more if soft. Our DFT code gives the force constants, or VASP the forces on displaced atoms, from which our own scripts take them. The scripts impose the crystal's symmetry and the acoustic sum rule, and find the modes.", "caveats": ["An imaginary frequency means that in r²SCAN+U the crystal would distort along that vibration."]}, "notes": ["Our DFT code calculated the vibrations at Γ from displacements in r²SCAN+U, for the relaxed crystal, in its magnetic order."], "caution": "Some of these results are doubtful; see the notes after them.", "structure": {"cell": {"a": 8.694, "c": 5.916}, "sites": [["Fe", "4d", 0, 0.5, 0.25], ["Sb", "8h", 0.1661, 0.1768, 0], ["O", "8g", 0.1793, 0.6793, 0.25], ["O", "8h", 0.1398, 0.3987, 0]], "relaxed_in": "r²SCAN+U (U = 2.5 eV on Fe)", "starting_structure": "a measured one from the Crystallography Open Database"}, "values": {"lowest_optical_vibration_at_Γ_in_cm⁻¹": -77, "highest_vibration_at_Γ_without_the_longitudinal_shift_in_cm⁻¹": 731}, "notes_on_the_results": {"notes": ["Optical vibrations at Γ in cm⁻¹, each with the element that has the largest share of its kinetic energy: 77i (×2, 93% O), 49 (×2, 89% Sb), 52 (80% Sb), 57 (74% Sb), 75 (83% Sb), 79 (×2, 77% Sb), 84 (×2, 57% Sb), 88 (82% Sb), 91 (48% O), 105 (51% O), 111 (87% Sb), 121 (92% Sb), 122 (84% Sb), 133 (×2, 46% Fe), 135 (×2, 63% Sb), 142 (58% O), 144 (×2, 44% O), 161 (72% Sb), 170 (64% O), 174 (83% Sb), 182 (×2, 68% O), 183 (86% Sb), 187 (67% O), 195 (92% Sb), 199 (×2, 72% Fe), 211 (59% Fe), 222 (×2, 47% Fe), 233 (×2, 50% Fe), 248 (×2, 54% O), 249 (82% O), 283 (53% Fe), 304 (74% O), 309 (77% O), 311 (78% O), 319 (×2, 83% O), 344 (62% O), 344 (×2, 50% O), 356 (83% O), 378 (88% O), 384 (82% O), 404 (×2, 88% O), 434 (100% O), 463 (×2, 87% O), 465 (89% O), 467 (×2, 96% O), 476 (92% O), 505 (98% O), 520 (92% O), 561 (×2, 92% O), 563 (×2, 92% O), 564 (93% O), 565 (93% O), 594 (92% O), 616 (94% O), 625 (×2, 92% O), 665 (95% O), 689 (94% O), 695 (×2, 94% O), 706 (92% O), 731 (93% O). In a polar crystal these are the transverse frequencies.", "An imaginary frequency means that in r²SCAN+U the crystal would distort along that vibration. Moving the atoms along the vibration at 77i cm⁻¹ would lower the space group to C2/c or P2_1/c, or further, depending on how its components are combined.", "By site, the lowest vibration's kinetic energy is 58% O2 and 36% O1.", "With an imaginary vibration, no element's frequency in step with its copies is given, nor the root mean square of all."]}, "run_times": {"this_calculation": ["Our DFT code, r²SCAN+U finite-difference Γ-point phonons with their ground state (28 atoms, 45 k-points, spin-polarised): 29 min on 16 vCPUs (AMD EPYC)."]}}